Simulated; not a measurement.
{"formula": "Be2GeSiN4", "space_group": "I-4", "property": "electronic permittivity and Born charges", "method": {"name": "HSE06 perturbation theory, with the ions held, on the structure from r²SCAN", "program": "dft", "known_error": "In our tests of HSE06 on 19 crystals without moments, the electronic permittivity was typically 2% from the measured one, and at worst 35% too low."}, "notes": ["The indices and the reflectance, at normal incidence, hold well below the gap and above the vibrations, and the polarisability is by Clausius and Mossotti's relation. A single permittivity is a mean over directions, and the single index and the reflectance follow from the mean electronic permittivity. The principal indices are listed lowest first, and the birefringence is their spread.", "Tensors have x along a and y in the plane of a and b, and a Born tensor is that of the atom at its site's listed position, with a row for each direction of the field. An element's sites are numbered in the structure's order.", "The structure's stability wasn't tested in HSE06.", "The remaining notes are on the crystal's structure and ground state.", "The gap in r²SCAN is typically 20 to 30% too narrow, by our tests."], "structure": {"cell": {"a": 4.115, "c": 8.267}, "sites": [["Be", "2a", 0, 0, 0], ["Be", "2c", 0, 0.5, 0.25], ["Ge", "2b", 0, 0, 0.5], ["Si", "2d", 0, 0.5, 0.75], ["N", "8g", 0.2377, 0.2441, 0.8704]], "relaxed_in": "r²SCAN", "starting_structure": "a calculated one from the Open Quantum Materials Database"}, "values": {"electronic_permittivity": 4.51, "refractive_index": 2.12, "principal_refractive_indices": [2.12, 2.12, 2.135], "birefringence": 0.015, "reflectance_below_the_gap": 0.13, "electronic_polarisability_Å3_per_formula_unit": 9.01, "electronic_permittivity_tensor": [[4.49, 0, 0], [0, 4.49, 0], [0, 0, 4.56]], "born_charges_e": [{"site": "Be1", "mean": 1.73, "tensor": [[1.77, -0.09, 0], [0.09, 1.77, 0], [0, 0, 1.66]]}, {"site": "Be2", "mean": 1.75, "tensor": [[1.8, 0.2, 0], [-0.2, 1.8, 0], [0, 0, 1.64]]}, {"site": "Ge", "mean": 3.12, "tensor": [[3.04, 0.13, 0], [-0.13, 3.04, 0], [0, 0, 3.29]]}, {"site": "Si", "mean": 3.13, "tensor": [[3.01, -0.4, 0], [0.4, 3.01, 0], [0, 0, 3.37]]}, {"site": "N", "mean": -2.43, "tensor": [[-2.48, 0.1, -0.22], [0.02, -2.34, 0.07], [-0.16, 0.13, -2.49]]}]}, "ground_state": {"method": "r²SCAN", "program": "dft", "energy_above_hull_meV_per_atom": 7, "magnetic_order": "none"}, "run_times": {"this_property": ["HSE06 single point (8 atoms, 32 k-points): 6 s on 16 vCPUs (AMD EPYC).", "HSE06 DFPT permittivity and Born charges with their ground state (8 atoms, 32 k-points): 54 s on 16 vCPUs (AMD EPYC).", "HSE06 DFPT permittivity and Born charges with their ground state (8 atoms, 128 k-points, 256-point k-mesh for the field's response in a reduced basis, 3×3×3 k-mesh for the exact exchange in that response): 4.6 min on 32 vCPUs (AMD EPYC).", "Together these used 2.7 vCPU-hours."]}}